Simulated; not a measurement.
{"formula": "YAu4Zn", "space_group": "C2/m", "property": "optical response and colour of a metal", "method": {"name": "r²SCAN", "program": "dft", "known_error": "In our tests on 21 metals, its reflectance near 633 nm missed the measured one by 4 percentage points in the median, but by 19 to 28 in copper, TiN and AuAl₂, and in an earlier test by 38 in VN."}, "notes": ["The spectrum is that of independent particles, without local fields or spin–orbit coupling. The free electrons' damping isn't calculated, but taken as 0.1 eV. The transitions between bands are smeared by 0.1 eV, and their lifetimes, which would smooth peaks and dips, are left out.", "A reflectance is a flat surface's at normal incidence, and the colour is that of its mirror reflection in daylight. They and ε are means over polarisations. The film is free-standing and has that mean ε, and the sunlight is AM1.5G. The sphere is far smaller than the wavelength, and a value for a range is a mean over photon energy.", "r²SCAN puts the filled d bands of Au too high, so any transitions from them begin too low, in a true metal by some tenths of an eV.", "The lowest plasmon is taken as the first energy at which ε₁ rises through zero with an ε₂ under 2, or under 5 if that zero is sharp. The strongest peak of energy loss can lie far higher. Over 8 eV ε₁ often grazes zero, so the plasmon can be many eV wide, and another zero could have counted. Its energy hasn't been tested against measurement."], "values": {"unscreened_plasma_energy_of_free_electrons_eV": 4.66, "least_unscreened_plasma_energy_over_polarisations_eV": 4.04, "polarisation_of_plasmon_and_onset": "in the direction in which the crystal conducts best", "lowest_plasmon_eV": 10.57, "interband_onset_eV": null, "reflectance_percent": {"450 nm": 50, "550 nm": 64, "633 nm": 70, "650 nm": 71}, "permittivity_at_633_nm": {"ε1": -12, "ε2": 13}, "interband_ε2": {"0.5 eV": 83, "0.75 eV": 66, "1 eV": 47, "1.25 eV": 36, "1.5 eV": 25, "2 eV": 12, "3 eV": 8.6, "5 eV": 6.9}, "plasmonic_quality_−ε1/ε2_at_633_nm": 0.97, "colour_CIELAB": {"L*": 84, "a*": 0, "b*": 13, "C*": 13}, "sunlight_absorbed_by_an_opaque_piece_percent": 32, "daylight_through_a_10_nm_film_percent": 34, "width_of_hyperbolic_range_eV": 0.0, "absorption_of_a_small_sphere_in_water_um2_per_um3": {"400 to 700 nm": 25, "700 to 1350 nm": 3.5}, "mean_interband_ε2_from_800_to_2500_nm": 49}, "structure": {"cell": {"a": 8.01, "b": 6.554, "c": 8.96, "beta": 93.29}, "sites": [["Y", "4i", 0.1855, 0, 0.7996], ["Au", "4g", 0, 0.2929, 0], ["Au", "4i", 0.2201, 0, 0.1311], ["Au", "8j", 0.1151, 0.2154, 0.3875], ["Zn", "4i", 0.3961, 0, 0.3803]], "relaxed_in": "r²SCAN", "starting_structure": "a calculated one from the Alexandria database"}, "ground_state": {"method": "r²SCAN", "program": "dft", "energy_above_hull_meV_per_atom": 68, "magnetic_order": "none"}, "notes_on_the_results": {"notes": ["The free electrons' plasma energy is 4.66 eV (5.3 along b, 4.5 at 38° from c and 4.0 at 34° from a). The plasmon is given for light polarised in the direction in which the crystal conducts best. With the transitions between bands, the lowest plasmon lies at 10.57 eV, where that polarisation's ε₁ rises through zero and ε₂, with the free electrons' part, is 1.8.", "For light polarised in the direction in which the crystal conducts best, the ε₂ of the transitions between bands is already over 1 at 0.3 eV, the lowest energy that is looked at, so no onset is given. A clear window, in which it stays under 1 just above the plasmon, is looked for only where the plasmon lies under 5 eV.", "At 633 nm, depending on the polarisation, the reflectance runs from 66 to 76%, a contrast of 9 points by the unrounded values.", "The absorption of a small sphere of it in water has no strong, clear peak between 0.5 and 5 eV, but rises to 73 μm² per μm³ by 5 eV. The sphere's plasmon needs ε₁ near −3.5 and a small ε₂.", "From 3.34 eV to 4.37 eV, ε₁ is negative for one polarisation and positive for another. But to count as hyperbolic it has to be larger in size than ε₂ in both, and no such range is 0.05 eV wide. Within that stretch it comes nearest at 4.00 eV, where ε is −1.1 + 7.4i along b and 1.2 + 7.7i at 17° from c."]}, "run_times": {"this_property": ["r²SCAN single point with independent-particle optics (12 atoms, 300 k-points, 75-point k-mesh for the optics, 179 bands, k·p interpolation between the k-points): 52 s on 16 vCPUs (Intel Xeon)."]}}